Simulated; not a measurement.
{"formula": "CsYZnSe3", "space_group": "Cmcm", "property": "relaxed structure and ground state", "method": {"name": "BLYP", "program": "dft", "in_general": "The crystal is relaxed with density functional theory in a plane-wave PAW code, using BLYP, a GGA functional, with spin. DFT starts from a learned potential's guess (PET-MAD or PET-OMat) where that lies near the starting structure, and from the starting structure too where the guess goes far. A few collinear magnetic orders are tried wherever a moment survives, and the relaxation keeps the starting symmetry unless such an order lowers it. All this is at 0 K, for perfectly ordered crystals, without zero-point energy, spin–orbit coupling, a Hubbard U or long-range dispersion forces."}, "structure": {"cell": {"a": 4.282, "b": 16.693, "c": 11.261}, "sites": [["Cs", "4c", 0, 0.2572, 0.25], ["Y", "4a", 0, 0, 0], ["Zn", "4c", 0, 0.5377, 0.25], ["Se", "4c", 0, 0.946, 0.25], ["Se", "8f", 0, 0.3874, 0.5603]], "relaxed_in": "BLYP", "starting_structure": "a measured one from the Crystallography Open Database", "before_relaxation": {"space_group": "Cmcm", "cell": {"a": 4.141, "b": 15.814, "c": 10.928}, "sites": [["Cs", "4c", 0, 0.259, 0.25], ["Y", "4a", 0, 0, 0], ["Zn", "4c", 0, 0.5406, 0.25], ["Se", "4c", 0, 0.9456, 0.25], ["Se", "8f", 0, 0.3813, 0.5578]]}}, "values": {"volume_Å3_per_atom": 33.54, "density_g_per_cm3": 4.32, "formation_energy_eV_per_atom": -1.495, "band_gap_eV": 2.06, "least_direct_gap_eV": 2.06, "magnetic_order": "none"}, "measured": ["Measured at 153 K: a = 4.141 Å, b = 15.814 Å and c = 10.928 Å (Mitchell et al., Inorganic Chemistry, 2002; COD 4317677). The relaxed volume is 12.5% larger. In the measured cell, the relaxed fractional coordinates put every atom within 0.10 Å of its measured place."], "notes_on_the_results": {"notes": ["Relaxed CsYZnSe₃: space group Cmcm, 12 atoms in the primitive cell, 33.54 Å³ per atom, 4.32 g/cm³", "Neighbours: Cs has 8 Se (2 at 3.81, 4 at 3.87 and 2 at 4.12 Å). Y has 6 Se (4 at 2.93 and 2 at 2.96 Å) [YSe₆ octahedron, angles 86 to 94°]. Zn has 4 Se (2 at 2.47 and 2 at 2.63 Å) [ZnSe₄ tetrahedron, angles 107 to 119°]. Se1 has 2 Zn at 2.63 Å (109° apart), 2 Y at 2.96 Å and 2 Cs at 3.81 Å. Se2 has 1 Zn at 2.47 Å, 2 Y at 2.93 Å and 3 Cs (2 at 3.87 and 1 at 4.12 Å). The shortest Y–Zn distance is 3.59 Å.", "Formation energy: −1.495 eV per atom, from bcc Cs (space group Im-3m), hcp Y (space group P6_3/mmc), hcp Zn (space group P6_3/mmc) and trigonal Se (space group P3_121).", "Magnetism: no moments survive from a start with parallel spins.", "Band gap (BLYP): 2.06 eV, direct, at Γ."]}, "run_times": {"this_calculation": ["BLYP single point, 2 runs (12 atoms): 10 s (120 k-points) and 11 s (48 k-points, spin-polarised) on 4 vCPUs (AMD EPYC).", "BLYP relaxation (12 atoms, 48 k-points, 6 steps): 24 s on 4 vCPUs (Intel Xeon).", "BLYP single point with band energies, 2 runs (12 atoms, 24 k-points): 8 s (bands at 4 k-points) and 19 s (bands at 49 k-points) on 4 vCPUs (Intel Xeon).", "Together these used 4.8 vCPU-minutes."]}}